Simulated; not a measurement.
{"formula": "TaNi2Zn", "space_group": "Fm-3m", "property": "Bader charges", "method": {"name": "r²SCAN, with Bader's analysis of the density", "program": "our DFT code", "known_error": "In our tests on over 100 crystals, our DFT code's and VASP's mean charges of an element differed by 0.01 e in the median, and by about 0.3 e at most, in perchlorates, where our DFT code's match a calculation with all the electrons."}, "notes": ["A Bader charge is not an oxidation state: in a salt it's usually smaller, and in an alloy it also counts how the atoms share the space.", "Our own script averages the atoms' charges, and gives any maximum of the density on a bond between two like atoms of a non-metal or metalloid to those atoms.", "Electrons between the atoms, as in an electride, count as an atom's unless the density has a maximum there.", "The values leave out spin–orbit coupling."], "values": {"mean_charges_e": {"Ta": 1.26, "Ni": -0.66, "Zn": 0.07}, "mean_basin_volumes_Å3": {"Ta": 13.5, "Ni": 13.0, "Zn": 11.8}}, "structure": {"cell": {"a": 5.899}, "sites": [["Ta", "4a", 0, 0, 0], ["Ni", "8c", 0.25, 0.25, 0.25], ["Zn", "4b", 0.5, 0.5, 0.5]], "relaxed_in": "r²SCAN", "starting_structure": "a calculated one from the Open Quantum Materials Database"}, "ground_state": {"method": "r²SCAN", "program": "our DFT code", "energy_above_hull_meV_per_atom": 24, "magnetic_order": "none"}, "run_times": {"this_property": ["Our DFT code, r²SCAN single point with Bader charges (4 atoms, 16×16×16 k-mesh): 9 s on 4 vCPUs (AMD EPYC)."]}}